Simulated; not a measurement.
{"formula": "Hf3RhC", "space_group": "Cmcm", "property": "plasma frequency and Fermi velocity", "method": {"name": "r²SCAN", "program": "The DFT code and BoltzTraP2 26.3.1", "known_error": "In our tests on 28 metals, its plasma frequencies missed the measured ones by 13% in the median and were mostly too high, most of all in the magnets Fe and FeSn, at 1.7 and 2.6 times the measured."}, "notes": ["BoltzTraP2 interpolated the bands from 551 irreducible k-points. The sums over the Fermi surface are at 300 K, without spin–orbit coupling. The plasma frequency is Drude's, unscreened. All electrons are taken to have one mean free path λ, which isn't calculated. Correlations that make electrons heavier are left out."], "values": {"plasma_frequency_eV": 2.73, "rms_fermi_velocity_1e5_m_per_s": 2.2, "resistivity_times_mean_free_path_1e-16_ohm_m2": 16.2, "lowest_plasma_frequency_eV": 2.02, "highest_plasma_frequency_eV": 3.47, "resistivity_times_mean_free_path_along_best_axis_1e-16_ohm_m2": 11.0, "resistivity_times_mean_free_path_along_worst_axis_1e-16_ohm_m2": 25.5}, "structure": {"cell": {"a": 3.263, "b": 11.611, "c": 8.81}, "sites": [["Hf", "4c", 0, 0.058, 0.25], ["Hf", "8f", 0, 0.3711, 0.0603], ["Rh", "4c", 0, 0.7461, 0.25], ["C", "4a", 0, 0, 0]], "relaxed_in": "r²SCAN", "starting_structure": "a calculated one from the Open Quantum Materials Database"}, "ground_state": {"method": "r²SCAN", "program": "dft", "energy_above_hull_meV_per_atom": 34, "magnetic_order": "none"}, "notes_on_the_results": {"notes": ["The plasma frequency is 3.47 eV along a, 2.49 along c and 2.02 along b, with a root mean square of 2.73. On their own k-mesh, these sums have 0.98 states per eV and atom at the Fermi level.", "The resistivity times λ is 11.0 × 10⁻¹⁶ Ω m² along a, 18.1 along c and 25.5 along b, with a harmonic mean of 16.2."]}, "run_times": {"this_property": ["r²SCAN single point with band energies, 5 runs (10 atoms, 288 k-points): from 9 s (bands at 88 k-points) to 23 s (bands at 320 k-points) on 16 vCPUs (AMD EPYC), summing to 82 s.", "BoltzTraP2, band interpolation and Boltzmann transport, 3 runs (10 atoms, 7 bands): from 4 s (88 irreducible k-points) to 5 s (551 irreducible k-points) on 4 vCPUs (AMD EPYC), summing to 13 s.", "Together these used 23 vCPU-minutes."]}}